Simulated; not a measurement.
{"formula": "PdPtAu", "space_group": "C2/m", "property": "relaxed structure and formation energy", "method": {"name": "r²SCAN", "program": "our DFT code", "known_error": "On alloys and other crystals with few anions or none in our tests, it missed measured formation enthalpies by 0.05 eV per atom and volumes by 1.5% on average. Its competing phases and elements may have used any of our builds. Put on one zero, their energies agreed within 0.13 meV per atom in nine of ten, but about one magnetic run in fifty ended in another state."}, "notes": ["A learned potential took the relaxation's first steps, and DFT finished it. No distortion of lower symmetry was looked for, except any that an order of spins or orbitals brings, so the crystal may be unstable against one.", "The values with spin–orbit coupling rest on a further run, with no atom moved. All the others leave it out. In our tests on six compounds, our DFT code and VASP differed by 0.01 eV per atom on average in the coupling's effect on the formation energy.", "The hull is built from a list of measured and predicted phases of these elements, in the same method. Most of those were relaxed by a learned potential and then loosely by DFT, which in a few left the potential's cell as it was.", "In our tests the cohesive energies of 22 transition metals missed by 0.4 eV per atom on average, and a compound carries its elements' errors in proportion.", "The states at the Fermi level are averaged over about 0.1 eV.", "The formation energy is relative to fcc Pd (ferromagnetic in r²SCAN, unlike the real metal; the moments lower that metal by about 10 meV per Pd atom), fcc Pt and fcc Au."], "structure": {"cell": {"a": 8.838, "b": 3.929, "c": 5.723, "beta": 106.68}, "sites": [["Pd", "4i", -0.0004, 0, 0.2576], ["Pt", "4i", 0.3346, 0, 0.4246], ["Au", "4i", 0.3345, 0, 0.9173]], "relaxed_in": "r²SCAN", "before_relaxation": {"source": "a calculated one from the Alexandria database", "space_group": "C2/m", "cell": {"a": 8.953, "b": 3.934, "c": 5.838, "beta": 107.82}, "sites": [["Pd", "4i", 0.0002, 0, 0.2583], ["Pt", "4i", 0.3347, 0, 0.4252], ["Au", "4i", 0.3341, 0, 0.9166]]}}, "values": {"formation_energy_eV_per_atom": -0.02, "energy_above_hull_meV_per_atom": 54, "cohesive_energy_eV_per_atom": 4.42, "band_gap_eV": 0.0, "states_at_fermi_level_per_eV_per_atom": 0.91, "unenhanced_sommerfeld_coefficient_mJ_per_K2_per_mol_of_atoms": 2.15, "density_g_per_cm3": 17.39, "volume_Å3_per_atom": 15.86, "magnetic_order": "none", "formation_energy_with_spin_orbit_eV_per_atom": -0.033, "band_gap_with_spin_orbit_eV": 0.0, "states_at_fermi_level_with_spin_orbit_per_eV_per_atom": 0.83, "dimensions_of_bonding": 3, "is_polar": false, "nearest_neighbours_Å": {"Pt–Pt": 2.75, "Pd–Pd": 2.77, "Au–Au": 2.79}, "neighbours": {"Pd": "2 Pd at 2.77 and 2.95 Å, 5 Pt (2 at 2.77, 2 at 2.79 and 1 at 2.84 Å) and 5 Au (2 at 2.80, 1 at 2.83 and 2 at 2.85 Å) [cuboctahedron]", "Pt": "3 Pt (2 at 2.75 and 1 at 2.80 Å), 5 Pd (2 at 2.77, 2 at 2.79 and 1 at 2.84 Å) and 4 Au (1 at 2.82, 2 at 2.87 and 1 at 2.90 Å) [cuboctahedron]", "Au": "3 Au (2 at 2.79 and 1 at 2.80 Å), 5 Pd (2 at 2.80, 1 at 2.83 and 2 at 2.85 Å) and 4 Pt (1 at 2.82, 2 at 2.87 and 1 at 2.90 Å) [cuboctahedron]"}, "lowest_mixture_of_other_formulas": [{"formula": "PdAu", "space_group": "I4_1/amd", "share_of_atoms": 0.667, "formation_energy_eV_per_atom": -0.111, "structure_is_from": "our own calculations"}, {"formula": "Pt", "share_of_atoms": 0.333}], "energy_above_that_mixture_meV_per_atom": 54}, "notes_on_the_results": {"notes": ["Another structure of this formula, one from the Materials Project in space group P3m1, lies 7 meV per atom above the crystal.", "No lower state came from starting with parallel or opposed spins."]}, "run_times": {"relaxation_and_ground_state": ["The learned potential PET-MAD, first guess at the structure, which DFT may not use (6 atoms): 11 s on 4 vCPUs (AMD EPYC).", "Our DFT code, r²SCAN single point, 10 runs (6 atoms): from 9 s (108 k-points, spin-polarised) to 29 s (384 k-points, spin-polarised, light settings) on 4 vCPUs, summing to 3.0 min.", "Our DFT code, r²SCAN single point, 6 runs (12 atoms, 192 k-points, spin-polarised, light settings): 8 to 17 s each on 16 vCPUs (AMD EPYC), summing to 74 s.", "Our DFT code, r²SCAN relaxation, 2 runs (6 atoms): 15 s (450 k-points, 6 steps) and 17 s (972 k-points, 4 steps) on 16 vCPUs.", "Our DFT code, r²SCAN single point with band energies (6 atoms, 480 k-points, bands at 598 k-points): 12 s on 16 vCPUs (AMD EPYC).", "Our DFT code, r²SCAN single point with density of states (6 atoms, 240 k-points, 1,920-point k-mesh for the density of states): 10 s on 16 vCPUs (AMD EPYC).", "Our DFT code, r²SCAN+SOC single point with density of states (6 atoms, 240 k-points, 1,920-point k-mesh for the density of states): 77 s on 16 vCPUs (Intel Xeon).", "Together these used 67 vCPU-minutes."]}}